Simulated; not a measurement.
{"material": "amorphous Al₂O₃ on SiGe", "family": "amorphous insulators on silicon, germanium and other cubic channels", "design": {"channel": "SiGe", "host": "Al", "guest": "Al", "share": 0.5, "nitrogen": 0}, "what": "one periodic stack of amorphous Al₂O₃ and SiGe(001), with two interfaces", "formula": "Al58Ge44O103Si44", "method": "A stack is periodic, with two abrupt interfaces on SiGe(001), and has no native oxide, interlayer, hydrogen or fixed charge. The insulator has just enough extra anions to take the electrons of the faces' cut bonds. The channel is an unstrained, ordered cell of eight atoms, and not a random alloy. The insulator was melted and quenched between the faces by the learned potential PET-MAD, with every mass set to 25 u, under restraints that keep the channel whole, its back bonds free of anions, the anions apart and the film unpolarised. Then r²SCAN relaxed it for up to about eight steps at one k-point, with the channel's inner planes held, and lined up the two sides by the potentials at their atoms. The insulator's edges are medians over 6 cells of the glass alone, which PET-MAD quenched and r²SCAN relaxed. They are from PBE0 with 1/ε∞ of exact exchange, in one snapshot of PET-MAD's zero-point and 300 K vibrations. The channel's edges are HSE06's at r²SCAN's lattice, with the valence edge raised as spin–orbit coupling raises r²SCAN's. The code is our DFT code, but for the channel's lattice and spin–orbit shift and the glass's ε∞, which are VASP's.", "check_against_measurements": {"summary": "This method failed its check, against internal photoemission from one group on 12 channels and photoemission from seven groups on silicon. Between channels, a change in the insulator's conduction edge over the channel's valence edge was 0.68 eV off (root mean square), where 0.5 was allowed and predicting no change gives 0.70. A change of insulator was 0.69 eV off for electrons, against 0.64, and 0.87 for holes, against 0.92. Without silica, both were about twice as far off as predicting no change. Against internal photoemission, the conduction edges of insulators other than silica lay 0.5 eV too low on silicon, on average, and 0.5 eV too high on germanium. Barriers for holes were 0.7 eV too high on average, and Al₂O₃'s and HfO₂'s on silicon 0.9 to 2.3 eV too high. Nine of the alloy channels weren't compared, SiGe among them. The channel's gap, which the barrier for electrons subtracts, is unchecked, as are the density, the permittivity and the bonds.", "properties": {}}, "caveats": ["The potential feels no long-range field, and it sets where the ions near the interface end up, and so the interface's dipole. Melting eight pairs again in r²SCAN moved their mean barriers by up to 0.7 eV, and the standard errors leave that out.", "A stack has a gap if r²SCAN gives it over 0.3 eV at its one k-point. The others are averaged in, and the mean is unsound if they are the majority.", "By our own rule, a cell is partly crystallised if its cations' strongest Bragg peak is over half a perfect crystal's. Glassy ones have 0.15 to 0.4 of it, and some lie between.", "The hybrid's gaps of these glasses can miss those of real films by about 2 eV either way. Silica's is 9.9 eV against a measured 8.9 (Afanas'ev and Stesmans, 2000)."], "this_stack": {"electron_barrier_ev": 1.79, "hole_barrier_ev": 4.579, "r2scan_gap_at_one_k_point_ev": 0.471}, "mean_of_all_stacks": {"electron_barrier_ev": 2.337, "hole_barrier_ev": 4.032, "percent_with_a_gap": 90.0}, "partly_crystallised": false, "strongest_bragg_peak_of_the_cations": 0.221, "mean_atom_of_the_channel_faces": {"bonds_to_insulator_anions": 2.0, "bonds_to_insulator_cations": 0.125, "bonds_along_the_face": 0.0, "share_with_under_four_bonds": 0.062}, "largest_force_left_ev_angstrom": 0.067, "quench_ps": 13.8, "structure_from_learned_potential": {"lattice_angstrom": [[11.106, 0.0, 0.0], [0.0, 11.106, 0.0], [0.0, 0.0, 30.779]], "sites_fractional": [["Si", 0.034, 0.0373, 0.4504], ["Ge", 0.2473, 0.253, 0.4484], ["Si", 0.0462, 0.5212, 0.4605], ["Ge", 0.2511, 0.7405, 0.4494], ["Si", 0.5204, 0.0356, 0.4439], ["Ge", 0.733, 0.2383, 0.4519], ["Si", 0.5276, 0.5333, 0.4497], ["Ge", 0.7281, 0.7536, 0.4497], ["Si", 0.1213, 0.3869, 0.406], ["Ge", 0.3866, 0.1426, 0.4006], ["Si", 0.1268, 0.8835, 0.4082], ["Ge", 0.3883, 0.6293, 0.4029], ["Si", 0.625, 0.3837, 0.4072], ["Ge", 0.8827, 0.131, 0.4069], ["Si", 0.6201, 0.8865, 0.402], ["Ge", 0.889, 0.6276, 0.4153], ["Si", 0.0043, 0.2553, 0.3614], ["Ge", 0.2514, 0.0043, 0.3614], ["Si", 0.005, 0.7517, 0.3642], ["Ge", 0.2515, 0.5042, 0.3609], ["Si", 0.5123, 0.2635, 0.3586], ["Ge", 0.7546, 0.0063, 0.3606], ["Si", 0.5057, 0.756, 0.3586], ["Ge", 0.7576, 0.5075, 0.3643], ["Si", 0.1223, 0.125, 0.3157], ["Ge", 0.3778, 0.375, 0.3157], ["Si", 0.1223, 0.625, 0.3157], ["Ge", 0.3778, 0.875, 0.3157], ["Si", 0.6223, 0.125, 0.3157], ["Ge", 0.8778, 0.375, 0.3157], ["Si", 0.6223, 0.625, 0.3157], ["Ge", 0.8778, 0.875, 0.3157], ["Si", 0.0027, 0.0, 0.2706], ["Ge", 0.2472, 0.25, 0.2706], ["Si", 0.0027, 0.5, 0.2706], ["Ge", 0.2472, 0.75, 0.2706], ["Si", 0.5027, 0.0, 0.2706], ["Ge", 0.7472, 0.25, 0.2706], ["Si", 0.5027, 0.5, 0.2706], ["Ge", 0.7472, 0.75, 0.2706], ["Si", 0.1223, 0.375, 0.2255], ["Ge", 0.3778, 0.125, 0.2255], ["Si", 0.1223, 0.875, 0.2255], ["Ge", 0.3778, 0.625, 0.2255], ["Si", 0.6223, 0.375, 0.2255], ["Ge", 0.8778, 0.125, 0.2255], ["Si", 0.6223, 0.875, 0.2255], ["Ge", 0.8778, 0.625, 0.2255], ["Si", 0.0027, 0.25, 0.1804], ["Ge", 0.2472, 0.0, 0.1804], ["Si", 0.0027, 0.75, 0.1804], ["Ge", 0.2472, 0.5, 0.1804], ["Si", 0.5027, 0.25, 0.1804], ["Ge", 0.7472, 0.0, 0.1804], ["Si", 0.5027, 0.75, 0.1804], ["Ge", 0.7472, 0.5, 0.1804], ["Si", 0.1223, 0.125, 0.1353], ["Ge", 0.3778, 0.375, 0.1353], ["Si", 0.1223, 0.625, 0.1353], ["Ge", 0.3778, 0.875, 0.1353], ["Si", 0.6223, 0.125, 0.1353], ["Ge", 0.8778, 0.375, 0.1353], ["Si", 0.6223, 0.625, 0.1353], ["Ge", 0.8778, 0.875, 0.1353], ["Si", 0.008, 0.9948, 0.0901], ["Ge", 0.2462, 0.2448, 0.0891], ["Si", 0.0035, 0.4984, 0.089], ["Ge", 0.2443, 0.7524, 0.0882], ["Si", 0.5026, 0.9974, 0.088], ["Ge", 0.7455, 0.2506, 0.0893], ["Si", 0.5034, 0.4961, 0.09], ["Ge", 0.756, 0.7437, 0.0905], ["Si", 0.108, 0.3604, 0.044], ["Ge", 0.371, 0.1177, 0.0416], ["Si", 0.1094, 0.8639, 0.0413], ["Ge", 0.3739, 0.6171, 0.0461], ["Si", 0.6122, 0.3652, 0.0425], ["Ge", 0.8848, 0.1264, 0.0484], ["Si", 0.6272, 0.862, 0.0466], ["Ge", 0.8952, 0.6334, 0.0418], ["Si", 0.9923, 0.2312, 0.9937], ["Ge", 0.2071, 0.0223, 0.9972], ["Si", 0.0096, 0.7306, 0.98], ["Ge", 0.2649, 0.4585, 0.0043], ["Si", 0.4788, 0.2492, 0.9944], ["Ge", 0.7509, 0.004, 0.0066], ["Si", 0.5083, 0.7321, 0.0039], ["Ge", 0.7283, 0.5222, 0.0064], ["Al", 0.4828, 0.9865, 0.6016], ["O", 0.9417, 0.216, 0.8634], ["Al", 0.1653, 0.1013, 0.7958], ["Al", 0.6171, 0.16, 0.8108], ["O", 0.5081, 0.2445, 0.8385], ["Al", 0.1918, 0.9595, 0.8947], ["O", 0.6257, 0.6334, 0.4644], ["O", 0.2967, 0.3346, 0.6305], ["Al", 0.2834, 0.7223, 0.5629], ["Al", 0.6577, 0.4273, 0.603], ["O", 0.7851, 0.0162, 0.9454], ["Al", 0.3679, 0.5972, 0.6979], ["Al", 0.2888, 0.8573, 0.8236], ["O", 0.6226, 0.1209, 0.4669], ["Al", 0.8502, 0.6225, 0.7742], ["O", 0.1343, 0.8243, 0.8119], ["O", 0.0866, 0.4539, 0.5988], ["O", 0.3784, 0.3399, 0.891], ["O", 0.9302, 0.7285, 0.8061], ["O", 0.9499, 0.6741, 0.5697], ["Al", 0.5068, 0.6787, 0.8403], ["O", 0.6022, 0.875, 0.7442], ["O", 0.0566, 0.2863, 0.6627], ["O", 0.404, 0.2335, 0.7206], ["Al", 0.428, 0.5361, 0.5438], ["O", 0.773, 0.0504, 0.5516], ["Al", 0.7241, 0.1301, 0.6], ["O", 0.6291, 0.0198, 0.6234], ["Al", 0.2717, 0.5692, 0.8225], ["Al", 0.5272, 0.5045, 0.7598], ["O", 0.2282, 0.561, 0.8775], ["O", 0.6547, 0.5813, 0.6115], ["O", 0.146, 0.1135, 0.6044], ["O", 0.3623, 0.6999, 0.818], ["Al", 0.5985, 0.0165, 0.7125], ["O", 0.0153, 0.4802, 0.8917], ["O", 0.2346, 0.2985, 0.5457], ["O", 0.6571, 0.1678, 0.6985], ["O", 0.9938, 0.4148, 0.8011], ["O", 0.2052, 0.0315, 0.7444], ["Al", 0.1598, 0.4036, 0.6478], ["Al", 0.6724, 0.8996, 0.8665], ["Al", 0.0294, 0.2371, 0.7219], ["Al", 0.2771, 0.2085, 0.5898], ["O", 0.1764, 0.3159, 0.8606], ["O", 0.2539, 0.998, 0.9438], ["O", 0.9308, 0.851, 0.9716], ["O", 0.505, 0.2073, 0.9428], ["Al", 0.5508, 0.2838, 0.7021], ["Al", 0.1618, 0.4367, 0.5468], ["O", 0.5713, 0.9453, 0.9096], ["Al", 0.9239, 0.715, 0.6937], ["Al", 0.8656, 0.5318, 0.9085], ["Al", 0.773, 0.3471, 0.7622], ["O", 0.5889, 0.808, 0.8296], ["Al", 0.3093, 0.3376, 0.751], ["O", 0.7534, 0.8429, 0.5877], ["O", 0.6226, 0.7752, 0.661], ["O", 0.1692, 0.5969, 0.7802], ["O", 0.1398, 0.6322, 0.464], ["Al", 0.9336, 0.0491, 0.5464], ["O", 0.9259, 0.9931, 0.809], ["O", 0.618, 0.3752, 0.7452], ["O", 0.5623, 0.3632, 0.6532], ["O", 0.046, 0.4541, 0.507], ["O", 0.3298, 0.4239, 0.805], ["O", 0.2676, 0.5577, 0.55], ["Al", 0.6341, 0.7427, 0.7163], ["Al", 0.9636, 0.8672, 0.8384], ["Al", 0.6279, 0.0876, 0.9362], ["O", 0.9786, 0.0021, 0.4963], ["Al", 0.9534, 0.5482, 0.6011], ["Al", 0.7299, 0.8856, 0.6444], ["O", 0.5215, 0.6378, 0.7285], ["O", 0.4468, 0.6837, 0.5685], ["O", 0.398, 0.1137, 0.5952], ["O", 0.3918, 0.4645, 0.73], ["O", 0.9882, 0.0831, 0.7025], ["Al", 0.0067, 0.1856, 0.6204], ["O", 0.6964, 0.2755, 0.5819], ["O", 0.9096, 0.2743, 0.9529], ["O", 0.6482, 0.0174, 0.8302], ["O", 0.1896, 0.9383, 0.6612], ["Al", 0.0701, 0.7268, 0.773], ["O", 0.4313, 0.9926, 0.7017], ["O", 0.7632, 0.221, 0.7987], ["Al", 0.0218, 0.3597, 0.8527], ["O", 0.0363, 0.9124, 0.8914], ["O", 0.0369, 0.1848, 0.7801], ["Al", 0.1619, 0.6728, 0.6568], ["O", 0.7437, 0.6164, 0.8801], ["O", 0.1452, 0.7086, 0.9596], ["Al", 0.2448, 0.4103, 0.9005], ["Al", 0.6895, 0.9118, 0.5418], ["Al", 0.3748, 0.0782, 0.7487], ["O", 0.7983, 0.3047, 0.4975], ["O", 0.0008, 0.9371, 0.5828], ["O", 0.7414, 0.8383, 0.4969], ["O", 0.5302, 0.9271, 0.5493], ["O", 0.7504, 0.9753, 0.6935], ["O", 0.1413, 0.1337, 0.4567], ["Al", 0.6251, 0.583, 0.9213], ["Al", 0.1612, 0.9428, 0.6013], ["O", 0.3806, 0.3593, 0.9853], ["Al", 0.5479, 0.9302, 0.7933], ["Al", 0.3898, 0.9025, 0.5214], ["O", 0.8686, 0.276, 0.7228], ["Al", 0.4314, 0.4224, 0.6289], ["O", 0.7839, 0.6937, 0.7277], ["Al", 0.3398, 0.2884, 0.8377], ["O", 0.9505, 0.2048, 0.5649], ["Al", 0.8313, 0.2646, 0.9027], ["O", 0.4291, 0.8562, 0.6284], ["O", 0.6247, 0.0992, 0.9937], ["O", 0.2148, 0.5317, 0.6758], ["Al", 0.4465, 0.836, 0.9157], ["Al", 0.0961, 0.964, 0.7081], ["O", 0.8394, 0.4401, 0.5881], ["Al", 0.6969, 0.4898, 0.8467], ["O", 0.0033, 0.6215, 0.6551], ["O", 0.3181, 0.7645, 0.5025], ["O", 0.8226, 0.8654, 0.8762], ["O", 0.9539, 0.6365, 0.9402], ["O", 0.4326, 0.812, 0.9704], ["O", 0.2872, 0.7384, 0.6936], ["O", 0.8136, 0.4019, 0.8737], ["O", 0.3883, 0.9434, 0.7913], ["O", 0.3194, 0.8587, 0.8811], ["O", 0.193, 0.4671, 0.9505], ["O", 0.5636, 0.5482, 0.8143], ["Al", 0.5353, 0.2987, 0.8947], ["O", 0.8798, 0.8166, 0.6521], ["O", 0.4296, 0.577, 0.6461], ["Al", 0.5358, 0.6822, 0.6199], ["O", 0.042, 0.8108, 0.7222], ["O", 0.2971, 0.1995, 0.79], ["O", 0.853, 0.1421, 0.6361], ["O", 0.6854, 0.2021, 0.899], ["O", 0.513, 0.6903, 0.898], ["O", 0.4969, 0.4293, 0.5773], ["O", 0.7738, 0.4916, 0.7911], ["O", 0.4185, 0.9772, 0.4743], ["O", 0.2742, 0.905, 0.5612], ["O", 0.0961, 0.1362, 0.9795], ["Al", 0.8202, 0.1233, 0.6925], ["Al", 0.9086, 0.1448, 0.8128], ["Al", 0.834, 0.3147, 0.552], ["O", 0.5876, 0.4487, 0.891], ["Al", 0.0773, 0.4784, 0.7608], ["Al", 0.9083, 0.8037, 0.5942], ["O", 0.2051, 0.0303, 0.8436], ["O", 0.9781, 0.5925, 0.7399], ["O", 0.184, 0.7485, 0.6078], ["O", 0.5426, 0.0888, 0.7654], ["Al", 0.3409, 0.8824, 0.6738], ["O", 0.456, 0.4881, 0.4914], ["Al", 0.1106, 0.5882, 0.9223], ["O", 0.7536, 0.495, 0.95], ["O", 0.1516, 0.3548, 0.7343], ["O", 0.6024, 0.633, 0.9786], ["Al", 0.8983, 0.9187, 0.923]]}, "structure_after_r2scan": {"lattice_angstrom": [[11.106, 0.0, 0.0], [0.0, 11.106, 0.0], [0.0, 0.0, 30.779]], "sites_fractional": [["Si", 0.0308, 0.0301, 0.451], ["Ge", 0.2356, 0.2365, 0.4392], ["Si", 0.0437, 0.5216, 0.461], ["Ge", 0.2512, 0.7367, 0.4504], ["Si", 0.5204, 0.0302, 0.445], ["Ge", 0.7318, 0.2345, 0.4521], ["Si", 0.5265, 0.5288, 0.4503], ["Ge", 0.7251, 0.7485, 0.4504], ["Si", 0.1171, 0.3884, 0.4059], ["Ge", 0.3909, 0.1352, 0.3991], ["Si", 0.1274, 0.8787, 0.4096], ["Ge", 0.3877, 0.6272, 0.4039], ["Si", 0.6252, 0.3799, 0.4083], ["Ge", 0.8811, 0.1274, 0.4078], ["Si", 0.6194, 0.8808, 0.4031], ["Ge", 0.8869, 0.6272, 0.4167], ["Si", 0.0014, 0.2519, 0.3612], ["Ge", 0.2477, 0.0003, 0.3612], ["Si", 0.0041, 0.7499, 0.3643], ["Ge", 0.2513, 0.503, 0.3606], ["Si", 0.512, 0.2639, 0.3583], ["Ge", 0.7519, 0.0031, 0.3607], ["Si", 0.5037, 0.7543, 0.3587], ["Ge", 0.7563, 0.5055, 0.3646], ["Si", 0.1223, 0.125, 0.3157], ["Ge", 0.3778, 0.375, 0.3157], ["Si", 0.1223, 0.625, 0.3157], ["Ge", 0.3778, 0.875, 0.3157], ["Si", 0.6223, 0.125, 0.3157], ["Ge", 0.8778, 0.375, 0.3157], ["Si", 0.6223, 0.625, 0.3157], ["Ge", 0.8778, 0.875, 0.3157], ["Si", 0.0027, 0.0, 0.2706], ["Ge", 0.2472, 0.25, 0.2706], ["Si", 0.0027, 0.5, 0.2706], ["Ge", 0.2472, 0.75, 0.2706], ["Si", 0.5027, 0.0, 0.2706], ["Ge", 0.7472, 0.25, 0.2706], ["Si", 0.5027, 0.5, 0.2706], ["Ge", 0.7472, 0.75, 0.2706], ["Si", 0.1223, 0.375, 0.2255], ["Ge", 0.3778, 0.125, 0.2255], ["Si", 0.1223, 0.875, 0.2255], ["Ge", 0.3778, 0.625, 0.2255], ["Si", 0.6223, 0.375, 0.2255], ["Ge", 0.8778, 0.125, 0.2255], ["Si", 0.6223, 0.875, 0.2255], ["Ge", 0.8778, 0.625, 0.2255], ["Si", 0.0027, 0.25, 0.1804], ["Ge", 0.2472, 0.0, 0.1804], ["Si", 0.0027, 0.75, 0.1804], ["Ge", 0.2472, 0.5, 0.1804], ["Si", 0.5027, 0.25, 0.1804], ["Ge", 0.7472, 0.0, 0.1804], ["Si", 0.5027, 0.75, 0.1804], ["Ge", 0.7472, 0.5, 0.1804], ["Si", 0.1223, 0.125, 0.1353], ["Ge", 0.3778, 0.375, 0.1353], ["Si", 0.1223, 0.625, 0.1353], ["Ge", 0.3778, 0.875, 0.1353], ["Si", 0.6223, 0.125, 0.1353], ["Ge", 0.8778, 0.375, 0.1353], ["Si", 0.6223, 0.625, 0.1353], ["Ge", 0.8778, 0.875, 0.1353], ["Si", 0.007, 0.9947, 0.0906], ["Ge", 0.2453, 0.2442, 0.0894], ["Si", 0.0018, 0.4984, 0.0896], ["Ge", 0.2435, 0.7533, 0.0891], ["Si", 0.502, 0.9972, 0.0885], ["Ge", 0.7445, 0.2503, 0.0897], ["Si", 0.5008, 0.496, 0.0902], ["Ge", 0.7562, 0.7433, 0.0909], ["Si", 0.1032, 0.3583, 0.0448], ["Ge", 0.3685, 0.1142, 0.0418], ["Si", 0.1062, 0.8606, 0.0419], ["Ge", 0.3686, 0.6162, 0.0465], ["Si", 0.6078, 0.3612, 0.0429], ["Ge", 0.8797, 0.1218, 0.0488], ["Si", 0.6245, 0.8586, 0.0475], ["Ge", 0.8901, 0.6286, 0.0417], ["Si", 0.9891, 0.2262, 0.9954], ["Ge", 0.2038, 0.0182, 0.9988], ["Si", 0.0028, 0.7289, 0.9831], ["Ge", 0.2581, 0.4584, 0.0063], ["Si", 0.4708, 0.251, 0.9965], ["Ge", 0.7459, 0.9988, 0.0072], ["Si", 0.5046, 0.7295, 0.0054], ["Ge", 0.7229, 0.5167, 0.0081], ["Al", 0.4768, 0.9846, 0.6023], ["O", 0.9321, 0.2091, 0.865], ["Al", 0.1566, 0.0943, 0.7975], ["Al", 0.6084, 0.1533, 0.8134], ["O", 0.4984, 0.2383, 0.8406], ["Al", 0.1835, 0.9533, 0.8965], ["O", 0.6252, 0.6276, 0.4658], ["O", 0.2917, 0.3275, 0.6315], ["Al", 0.2836, 0.7186, 0.5642], ["Al", 0.6537, 0.4161, 0.6046], ["O", 0.7776, 0.0109, 0.9459], ["Al", 0.3616, 0.5904, 0.6995], ["Al", 0.2796, 0.8508, 0.8255], ["O", 0.622, 0.117, 0.4673], ["Al", 0.8419, 0.6158, 0.7753], ["O", 0.1256, 0.8171, 0.8134], ["O", 0.0841, 0.4507, 0.5999], ["O", 0.3685, 0.3356, 0.893], ["O", 0.922, 0.7211, 0.8074], ["O", 0.9431, 0.6681, 0.5713], ["Al", 0.4975, 0.6719, 0.8422], ["O", 0.5955, 0.869, 0.7462], ["O", 0.0514, 0.2791, 0.6638], ["O", 0.3965, 0.2287, 0.7232], ["Al", 0.4252, 0.5299, 0.5447], ["O", 0.7694, 0.0418, 0.5527], ["Al", 0.7211, 0.1223, 0.6006], ["O", 0.6242, 0.0145, 0.6241], ["Al", 0.2614, 0.5625, 0.8241], ["Al", 0.5219, 0.4999, 0.7611], ["O", 0.2159, 0.5547, 0.8788], ["O", 0.6571, 0.5684, 0.6155], ["O", 0.1421, 0.107, 0.6055], ["O", 0.353, 0.6926, 0.8202], ["Al", 0.5905, 0.0103, 0.7149], ["O", 0.007, 0.4704, 0.8953], ["O", 0.2293, 0.2958, 0.5467], ["O", 0.6501, 0.1607, 0.7015], ["O", 0.9881, 0.4098, 0.8039], ["O", 0.197, 0.025, 0.7462], ["Al", 0.155, 0.3965, 0.6487], ["Al", 0.664, 0.8923, 0.8684], ["Al", 0.0213, 0.2303, 0.7234], ["Al", 0.2714, 0.2033, 0.5898], ["O", 0.1665, 0.306, 0.8637], ["O", 0.2486, 0.993, 0.945], ["O", 0.9218, 0.8479, 0.9735], ["O", 0.4981, 0.2061, 0.9454], ["Al", 0.5433, 0.2762, 0.704], ["Al", 0.158, 0.4341, 0.5475], ["O", 0.562, 0.9403, 0.9111], ["Al", 0.9178, 0.7091, 0.695], ["Al", 0.8587, 0.5274, 0.9104], ["Al", 0.7648, 0.3399, 0.7636], ["O", 0.5796, 0.8011, 0.8313], ["Al", 0.301, 0.3324, 0.7535], ["O", 0.746, 0.835, 0.5889], ["O", 0.6131, 0.7683, 0.6618], ["O", 0.1608, 0.5914, 0.7813], ["O", 0.1404, 0.6295, 0.466], ["Al", 0.9297, 0.0415, 0.547], ["O", 0.9162, 0.9861, 0.8113], ["O", 0.6105, 0.3698, 0.7464], ["O", 0.5563, 0.3519, 0.6545], ["O", 0.0431, 0.4529, 0.5074], ["O", 0.316, 0.4159, 0.8075], ["O", 0.2656, 0.5541, 0.5511], ["Al", 0.6275, 0.7379, 0.7175], ["Al", 0.9555, 0.8593, 0.84], ["Al", 0.6197, 0.0829, 0.9378], ["O", 0.9758, 0.9949, 0.4971], ["Al", 0.9493, 0.5422, 0.6023], ["Al", 0.7213, 0.8794, 0.6453], ["O", 0.5159, 0.6326, 0.7298], ["O", 0.4465, 0.6754, 0.5715], ["O", 0.3956, 0.1133, 0.5942], ["O", 0.3839, 0.4607, 0.7331], ["O", 0.9801, 0.0763, 0.7042], ["Al", 0.0017, 0.1776, 0.6217], ["O", 0.694, 0.2677, 0.5829], ["O", 0.9049, 0.2674, 0.9545], ["O", 0.6403, 0.0102, 0.8321], ["O", 0.1804, 0.9319, 0.6627], ["Al", 0.0618, 0.7205, 0.7744], ["O", 0.4235, 0.9876, 0.7042], ["O", 0.7542, 0.2145, 0.8003], ["Al", 0.0129, 0.3524, 0.8553], ["O", 0.0284, 0.904, 0.893], ["O", 0.0281, 0.1775, 0.7818], ["Al", 0.1581, 0.6659, 0.6572], ["O", 0.7359, 0.6103, 0.8815], ["O", 0.1381, 0.7014, 0.9629], ["Al", 0.2336, 0.4046, 0.9027], ["Al", 0.6837, 0.9046, 0.5428], ["Al", 0.3671, 0.0726, 0.7512], ["O", 0.795, 0.2994, 0.4987], ["O", 0.9951, 0.9304, 0.5844], ["O", 0.7373, 0.8334, 0.4978], ["O", 0.5248, 0.9221, 0.5503], ["O", 0.7412, 0.9679, 0.6946], ["O", 0.14, 0.1261, 0.4609], ["Al", 0.6184, 0.5782, 0.9231], ["Al", 0.1566, 0.9349, 0.6024], ["O", 0.3743, 0.3607, 0.9869], ["Al", 0.5396, 0.9238, 0.7954], ["Al", 0.3846, 0.9024, 0.522], ["O", 0.861, 0.2698, 0.7244], ["Al", 0.4268, 0.4131, 0.6299], ["O", 0.777, 0.6882, 0.7286], ["Al", 0.3281, 0.2812, 0.8403], ["O", 0.9459, 0.1964, 0.5663], ["Al", 0.8232, 0.2582, 0.9048], ["O", 0.4173, 0.8606, 0.6294], ["O", 0.6189, 0.0923, 0.995], ["O", 0.2101, 0.5249, 0.6766], ["Al", 0.4375, 0.8311, 0.9174], ["Al", 0.0881, 0.9578, 0.7097], ["O", 0.8384, 0.4318, 0.5893], ["Al", 0.6897, 0.4833, 0.8485], ["O", 0.9989, 0.6169, 0.6562], ["O", 0.3199, 0.7612, 0.5037], ["O", 0.8142, 0.8571, 0.8776], ["O", 0.9469, 0.6369, 0.9401], ["O", 0.4278, 0.8089, 0.9722], ["O", 0.2822, 0.7321, 0.6941], ["O", 0.8061, 0.3959, 0.8755], ["O", 0.38, 0.9363, 0.7935], ["O", 0.3105, 0.8518, 0.8828], ["O", 0.1852, 0.4634, 0.9526], ["O", 0.5553, 0.5418, 0.816], ["Al", 0.5252, 0.2949, 0.8966], ["O", 0.8716, 0.8101, 0.6533], ["O", 0.4277, 0.5665, 0.6485], ["Al", 0.5369, 0.6666, 0.6217], ["O", 0.034, 0.8053, 0.724], ["O", 0.2885, 0.1921, 0.7922], ["O", 0.8475, 0.1349, 0.6376], ["O", 0.6763, 0.1971, 0.9004], ["O", 0.5047, 0.6846, 0.8999], ["O", 0.4947, 0.4238, 0.5787], ["O", 0.766, 0.4847, 0.7927], ["O", 0.4145, 0.9818, 0.476], ["O", 0.2683, 0.902, 0.5615], ["O", 0.0936, 0.1324, 0.9812], ["Al", 0.8126, 0.1158, 0.694], ["Al", 0.8997, 0.1377, 0.8145], ["Al", 0.8317, 0.3084, 0.5529], ["O", 0.5799, 0.4437, 0.893], ["Al", 0.0688, 0.4717, 0.7628], ["Al", 0.9014, 0.7976, 0.5956], ["O", 0.1958, 0.0225, 0.8452], ["O", 0.9695, 0.5851, 0.7411], ["O", 0.1811, 0.7438, 0.6085], ["O", 0.534, 0.0822, 0.768], ["Al", 0.3331, 0.879, 0.6754], ["O", 0.4543, 0.4845, 0.4923], ["Al", 0.1016, 0.5839, 0.9246], ["O", 0.748, 0.4905, 0.9517], ["O", 0.1428, 0.3478, 0.7365], ["O", 0.5977, 0.6297, 0.9802], ["Al", 0.89, 0.911, 0.9242]]}, "definitions": "The barrier for holes is the channel's valence edge less the insulator's, and that for electrons is the insulator's conduction edge less the channel's. By our own rule, the glass's valence edge passes over one filled level for every 20 anions, which in oxides usually puts it 0.2 to 0.7 eV under the highest, and with nitrogen can put it further. Its conduction edge passes over up to as many empty levels that are spread over fewer than ten atoms.", "run_times": ["r²SCAN and HSE06 on the channel's crystal in our DFT code (8 atoms): 40 s on 16 vCPUs (AMD EPYC).", "melt, quench and vibrations of the glass with PET-MAD, 6 runs (125 atoms): 1,840 to 2,189 s each on 4 vCPUs (Intel Xeon).", "r²SCAN relaxation of the glass in our DFT code, 6 runs (125 atoms): 111 to 282 s each on 16 vCPUs (AMD EPYC, Intel Xeon).", "levels of the glass in our DFT code, once with HSE06 and twice with dielectric-dependent PBE0, 6 runs (125 atoms): 141 to 354 s each on 16 vCPUs (AMD EPYC, Intel Xeon).", "melt and quench of the insulator on the channel with PET-MAD, 10 runs (249 atoms): 605 to 2,844 s each on 16 vCPUs (AMD EPYC, Intel Xeon).", "r²SCAN relaxation of the stack in our DFT code, 10 runs (249 atoms): 119 to 431 s each on 16 vCPUs (AMD EPYC, Intel Xeon)."]}